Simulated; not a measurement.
{"formula": "CuInSn", "space_group": "F-43m", "property": "optical response and colour of a metal", "method": {"name": "r²SCAN", "program": "dft", "known_error": "In our tests on 21 metals, its reflectance near 633 nm missed the measured one by 4 percentage points in the median, but by 19 to 28 in copper, TiN and AuAl₂, and in an earlier test by 38 in VN."}, "notes": ["The spectrum is that of independent particles, without local fields or spin–orbit coupling. The free electrons' damping isn't calculated, but taken as 0.1 eV. The transitions between bands are smeared by 0.1 eV, and their lifetimes, which would smooth peaks and dips, are left out.", "A reflectance is a flat surface's at normal incidence, and the colour is that of its mirror reflection in daylight. They and ε are means over polarisations. The film is free-standing and has that mean ε, and the sunlight is AM1.5G. The sphere is far smaller than the wavelength, and a value for a range is a mean over photon energy.", "r²SCAN puts the filled d bands of Cu too high, so any transitions from them begin too low, in a true metal by some tenths of an eV.", "The lowest plasmon is taken as the first energy at which ε₁ rises through zero with an ε₂ under 2, or under 5 if that zero is sharp. The strongest peak of energy loss can lie far higher. Over 8 eV ε₁ often grazes zero, so the plasmon can be many eV wide, and another zero could have counted. Its energy hasn't been tested against measurement.", "The remaining notes are on the crystal's structure and ground state.", "r²SCAN puts grey tin, the reference for Sn, about 0.1 eV per atom too far below white tin, the metal (against the real difference in Mehl et al., arXiv:2010.07168). So a metal's formation energy can be about 0.1 eV too high for each Sn atom, as our fit to measured intermetallics also finds, with a wide scatter. That changes its energy above the hull only where elemental Sn is a competing phase."], "structure": {"cell": {"a": 6.35}, "sites": [["Cu", "4a", 0, 0, 0], ["In", "4c", 0.25, 0.25, 0.25], ["Sn", "4d", 0.75, 0.75, 0.75]], "relaxed_in": "r²SCAN", "starting_structure": "a calculated one from the Alexandria database"}, "values": {"unscreened_plasma_energy_of_free_electrons_eV": 7.66, "lowest_plasmon_eV": 13.04, "interband_onset_eV": null, "reflectance_percent": {"450 nm": 80, "550 nm": 81, "633 nm": 81, "650 nm": 81}, "permittivity_at_633_nm": {"ε1": -37, "ε2": 39}, "interband_ε2": {"0.5 eV": 11, "0.75 eV": 13, "1 eV": 11, "1.25 eV": 23, "1.5 eV": 44, "2 eV": 34, "3 eV": 7.9, "5 eV": 4.9}, "plasmonic_quality_−ε1/ε2_at_633_nm": 0.96, "colour_CIELAB": {"L*": 92, "a*": -1, "b*": 1, "C*": 1}, "sunlight_absorbed_by_an_opaque_piece_percent": 25, "daylight_through_a_10_nm_film_percent": 12, "absorption_of_a_small_sphere_in_water_um2_per_um3": {"400 to 700 nm": 8.5, "700 to 1350 nm": 3.5}, "mean_interband_ε2_from_800_to_2500_nm": 19}, "ground_state": {"method": "r²SCAN", "program": "dft", "energy_above_hull_meV_per_atom": 26, "magnetic_order": "none"}, "notes_on_the_results": {"notes": ["The mean ε₁ first rises through zero at 1.21 eV, but with an ε₂ of 23 that is too damped to count as a plasmon. The lowest zero that is sharp, or has little loss, is the plasmon at 13.04 eV.", "Up to 8 eV, the mean ε₂ of the transitions between bands has local peaks of 77 at 1.7 eV and 11 at 3.3 eV. It is already over 1 at 0.3 eV, the lowest energy that is looked at, so no onset is given. A clear window, in which it stays under 1 just above the plasmon, is looked for only where the plasmon lies under 5 eV.", "Between 0.5 and 5 eV, a small sphere of it in water absorbs with its most prominent peak at 3.12 eV, where its cross-section for each volume is 26 μm² per μm³ and ε is −9.3 + 9.6i. By 5 eV that cross-section has risen further, to 95. The sphere's plasmon needs ε₁ near −3.5 and a small ε₂."]}, "run_times": {"this_property": ["r²SCAN single point with independent-particle optics (3 atoms, 1,024 k-points, 43 bands, k·p interpolation between the k-points): 20 s on 4 vCPUs (AMD EPYC)."]}}